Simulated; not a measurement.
{"formula": "Rb3Pm2SmO6", "space_group": "C2/m", "property": "Bader charges", "method": {"name": "r²SCAN, with Bader's analysis of the density", "program": "our DFT code", "known_error": "In our tests on ten compounds of lanthanides with 4f in the core, our DFT code's charge on the lanthanide was 0.03 to 0.08 e higher than VASP's, and no other element's differed by more."}, "notes": ["A Bader charge is not an oxidation state: in a salt it's usually smaller, and in an alloy it also counts how the atoms share the space.", "Our own script averages the atoms' charges, and gives any maximum of the density on a bond between two like atoms of a non-metal or metalloid to those atoms.", "The remaining notes are on the crystal's structure and ground state.", "Pm and Sm are calculated as trivalent, with their 4f electrons held in the core, so those moments and levels are left out. Their PAW files are pslibrary's, regenerated with an added f projector that was set by agreement with VASP.", "Sm's empty 4f level may really lie below the conduction band, and narrow the gap.", "The gap in r²SCAN is usually too narrow, unless a real 4f level lies inside it."], "structure": {"cell": {"a": 6.239, "b": 10.807, "c": 6.87, "beta": 107.62}, "sites": [["Rb", "2a", 0, 0, 0], ["Rb", "4g", 0, 0.3336, 0], ["Pm", "4h", 0, 0.1667, 0.5], ["Sm", "2d", 0, 0.5, 0.5], ["O", "4i", 0.2289, 0, 0.6807], ["O", "8j", 0.2259, 0.3343, 0.6807]], "relaxed_in": "r²SCAN", "starting_structure": "a calculated one from the Alexandria database"}, "values": {"mean_charges_e": {"Rb": 0.8, "Pm": 2.11, "Sm": 2.11, "O": -1.46}, "mean_basin_volumes_Å3": {"Rb": 24.1, "Pm": 16.7, "Sm": 16.1, "O": 16.5}}, "ground_state": {"method": "r²SCAN", "program": "our DFT code", "energy_above_hull_meV_per_atom": 0, "magnetic_order_without_4f_moments": "none"}, "run_times": {"this_property": ["Our DFT code, r²SCAN single point with Bader charges (12 atoms, 180 k-points): 20 s on 4 vCPUs (Intel Xeon)."]}}